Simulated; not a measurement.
{"formula": "Sr2Pd5As2", "space_group": "P4/mmm", "property": "optical response and colour of a metal", "method": {"name": "r²SCAN", "program": "dft", "known_error": "In our tests on 21 metals, its reflectance near 633 nm missed the measured one by 4 percentage points in the median, but by 19 to 28 in copper, TiN and AuAl₂, and in an earlier test by 38 in VN."}, "notes": ["The spectrum is that of independent particles, without local fields or spin–orbit coupling. The free electrons' damping isn't calculated, but taken as 0.1 eV. The transitions between bands are smeared by 0.1 eV, and their lifetimes, which would smooth peaks and dips, are left out.", "A reflectance is a flat surface's at normal incidence, and the colour is that of its mirror reflection in daylight. They and ε are means over polarisations. The film is free-standing and has that mean ε, and the sunlight is AM1.5G. The sphere is far smaller than the wavelength, and a value for a range is a mean over photon energy. The dip is the lowest clear local minimum from 390 to 750 nm, and its place is only rough.", "The lowest plasmon is taken as the first energy at which ε₁ rises through zero with an ε₂ under 2, or under 5 if that zero is sharp. The strongest peak of energy loss can lie far higher. Over 8 eV ε₁ often grazes zero, so the plasmon can be many eV wide, and another zero could have counted. Its energy hasn't been tested against measurement."], "structure": {"cell": {"a": 4.571, "c": 8.622}, "sites": [["Sr", "1a", 0, 0, 0], ["Sr", "1b", 0, 0, 0.5], ["Pd", "1c", 0.5, 0.5, 0], ["Pd", "4i", 0, 0.5, 0.2249], ["As", "2h", 0.5, 0.5, 0.3249]], "relaxed_in": "r²SCAN", "starting_structure": "a calculated one from the Alexandria database"}, "values": {"unscreened_plasma_energy_of_free_electrons_eV": 4.13, "polarisation_of_plasmon_and_onset": "none, as they are those of the mean ε", "lowest_plasmon_eV": 11.6, "interband_onset_eV": null, "reflectance_percent": {"450 nm": 45, "550 nm": 43, "633 nm": 41, "650 nm": 43}, "permittivity_at_633_nm": {"ε1": 1.3, "ε2": 11}, "dip_in_reflectance": {"wavelength_nm": 600, "reflectance_percent": 39}, "interband_ε2": {"0.5 eV": 43, "0.75 eV": 25, "1 eV": 17, "1.25 eV": 9.9, "1.5 eV": 9.3, "2 eV": 10, "3 eV": 9.0, "5 eV": 4.8}, "colour_CIELAB": {"L*": 71, "a*": -2, "b*": -3, "C*": 4}, "sunlight_absorbed_by_an_opaque_piece_percent": 48, "daylight_through_a_10_nm_film_percent": 36, "width_of_hyperbolic_range_eV": 0.0, "absorption_of_a_small_sphere_in_water_um2_per_um3": {"400 to 700 nm": 21, "700 to 1350 nm": 11}, "mean_interband_ε2_from_800_to_2500_nm": 18}, "ground_state": {"method": "r²SCAN", "program": "dft", "energy_above_hull_meV_per_atom": 104, "magnetic_order": "none"}, "notes_on_the_results": {"notes": ["The mean ε₁ first rises through zero at 1.51 eV, but with an ε₂ of 9.9 that is too damped to count as a plasmon. The lowest zero that is sharp, or has little loss, is the plasmon at 11.60 eV.", "Up to 8 eV, the mean ε₂ of the transitions between bands has a local peak of 13 at 2.4 eV. It is already over 1 at 0.3 eV, the lowest energy that is looked at, so no onset is given. A clear window, in which it stays under 1 just above the plasmon, is looked for only where the plasmon lies under 5 eV.", "At 633 nm, by axis, ε is 2.1 + 10i across c and −0.23 + 13i along c. Depending on the polarisation, it reflects 39% across c and 46% along c, a contrast of 8 points by the unrounded values.", "Between 0.5 and 5 eV, a small sphere of it in water absorbs with its most prominent peak at 1.40 eV, where its cross-section for each volume is 17 μm² per μm³ and ε is −3.0 + 8.0i for the polarisation that absorbs most. By 5 eV that cross-section has risen further, to 53. The sphere's plasmon needs ε₁ near −3.5 and a small ε₂.", "From 2.93 eV to 3.75 eV, ε₁ is negative for one polarisation and positive for another, and that is the widest of several such stretches. But to count as hyperbolic it has to be larger in size than ε₂ in both, and no such range is 0.05 eV wide. Within that stretch it comes nearest at 3.43 eV, where ε is −1.4 + 6.8i across c and 1.5 + 7.1i along c."]}, "run_times": {"this_property": ["r²SCAN single point with independent-particle optics (9 atoms, 384 k-points, 192-point k-mesh for the optics, 159 bands, k·p interpolation between the k-points): 91 s on 4 vCPUs (AMD EPYC)."]}}